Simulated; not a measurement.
{"formula": "Ca2Rh3P3", "space_group": "Pmmn", "property": "plasma frequency and Fermi velocity", "method": {"name": "r²SCAN", "program": "The DFT code and BoltzTraP2 26.3.1", "known_error": "In our tests on 28 metals, its plasma frequencies missed the measured ones by 13% in the median and were mostly too high, most of all in the magnets Fe and FeSn, at 1.7 and 2.6 times the measured."}, "notes": ["BoltzTraP2 interpolated the bands from 371 irreducible k-points. The sums over the Fermi surface are at 300 K, without spin–orbit coupling. The plasma frequency is Drude's, unscreened. All electrons are taken to have one mean free path λ, which isn't calculated. Correlations that make electrons heavier are left out."], "values": {"plasma_frequency_eV": 2.9, "rms_fermi_velocity_1e5_m_per_s": 4.34, "resistivity_times_mean_free_path_1e-16_ohm_m2": 26.6, "lowest_plasma_frequency_eV": 2.69, "highest_plasma_frequency_eV": 3.22, "resistivity_times_mean_free_path_along_best_axis_1e-16_ohm_m2": 22.9, "resistivity_times_mean_free_path_along_worst_axis_1e-16_ohm_m2": 29.2}, "structure": {"origin_choice": 2, "cell": {"a": 4.013, "b": 4.004, "c": 16.66}, "sites": [["Ca", "2a", 0.25, 0.25, 0.1525], ["Ca", "2b", 0.25, 0.75, 0.3507], ["Rh", "2a", 0.25, 0.25, 0.5042], ["Rh", "2a", 0.25, 0.25, 0.7849], ["Rh", "2b", 0.25, 0.75, 0.0044], ["P", "2a", 0.25, 0.25, 0.9207], ["P", "2b", 0.25, 0.75, 0.5783], ["P", "2b", 0.25, 0.75, 0.7135]], "relaxed_in": "r²SCAN", "starting_structure": "a calculated one from the Open Quantum Materials Database"}, "ground_state": {"method": "r²SCAN", "program": "dft", "energy_above_hull_meV_per_atom": 10, "magnetic_order": "none"}, "notes_on_the_results": {"notes": ["The plasma frequency is 3.22 eV along c, 2.76 along a and 2.69 along b, with a root mean square of 2.90. On their own k-mesh, these sums have 0.29 states per eV and atom at the Fermi level.", "The resistivity times λ is 22.9 × 10⁻¹⁶ Ω m² along c, 28.9 along b and 29.2 along a, with a harmonic mean of 26.6."]}, "run_times": {"this_property": ["r²SCAN single point with band energies, 5 runs (16 atoms, 180 k-points): from 15 s (bands at 154 k-points) to 28 s (bands at 320 k-points) on 16 vCPUs (AMD EPYC), summing to 1.8 min.", "BoltzTraP2, band interpolation and Boltzmann transport, 3 runs (16 atoms): from 2 s (11 bands, 66 irreducible k-points) to 3 s (11 bands, 371 irreducible k-points) on 4 vCPUs (AMD EPYC), summing to 8 s.", "Together these used 29 vCPU-minutes."]}}